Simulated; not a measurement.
{"property": "core-level binding energies and their shifts (XPS)", "surface": "Si(100)-(2×1), with one H on each dimer atom", "species": "MoOCl4 (tetrachlorooxomolybdenum), after a reaction on the surface. It is split into Cl4Mo (bonded to the surface's H) and O (bonded to the surface's Si). Within the adsorbate 1 Mo–O bond opened. Within the slab 1 Si–Si bond opened.", "structure_from": "r²SCAN+rVV10 in our DFT code relaxed it, after a search with a learned potential. That search was for the whole adsorbate and met this product on the way, so other products may lie lower, and the barrier to it wasn't calculated. In that functional it lies at -2.23 eV from the clean slab and the free adsorbate.", "series": ["Core levels of the products of the adsorption of compounds of Mo on Si(100)-(2×1), with one H on each dimer atom, changing the ligands", "Core levels of the products of the adsorption of MoOCl4 on H-ended (100) faces, changing the semiconductor", "Core levels of the products of the adsorption of MoOCl4 on the metals, nitrides and oxides that meet in selective deposition, changing the surface", "Core levels of the products of the adsorption of MoOCl4 on Si(100), changing how the surface is ended"], "slab": "The slab was cut from the bulk crystal, with 7 atomic layers and an H-capped back. The lowest 2 layers and their H are held. Here its cell has 56 Si, 24 H, Mo, O and 4 Cl in all, on 1.18 nm², which makes 0.85 of the added species per nm². This is the flat monohydride, whereas a wafer that was last cleaned in HF is rougher and richer in H.", "definition": "A binding energy is the energy that takes one electron out of that atom's core shell, with the other electrons relaxed and the nuclei held, as in the main line of an X-ray photoelectron spectrum (XPS). It counts from the clean face's vacuum level, with the substrate's own lines held where they are on the clean face, as spectra are aligned in practice. A measured spectrum counts from the sample's Fermi level, and so lies several eV lower, so it's the distances between the lines here, the substrate's included, that compare with one. A shift is this line less the other, so that a positive one is a higher binding energy. Its initial-state part is the change in the depth of the shell's Kohn–Sham level without a hole, and its final-state part is the rest, which is negative where the hole is better screened. Satellites, multiplets and vibrations are left out.", "method": "Plane-wave PAW DFT in VASP 6.6.1, in r²SCAN, HSE06 and PBEsol, all on that one structure, with a cutoff of 450 eV, real-space projectors, Gaussian smearing of 0.05 eV, a shifted 2×2 mesh, and the Coulomb kernel cut off across the vacuum. The PAW files are Si_GW, H, Mo_sv, O and Cl_GW. Each energy is the difference of two self-consistent total energies, with and without the hole (ΔSCF). The hole is spherical and has no spin, and the rest of the core is frozen. The runs are spin-polarised, with the total moment held at 2 μB. The electron leaves the slab. Our own classical correction turns the thin slab, with a hole in every cell, into a thick solid with one hole. It treats the hole as a charge in a layered dielectric (after Komsa and Pasquarello, Phys. Rev. Lett. 110, 095505, 2013), whose permittivity is the slab's own answer to a field in r²SCAN. With a hole the bands' fillings are held, with few or no empty bands, so VASP's warnings of too few bands and of their order are expected. The energy is minimised until a step gains under 3 meV, or for at most 21 steps (twice, if those still gain over 30), in PBEsol from the ground state's orbitals, and then in each other functional from the last one's. That aims at the state which grows out of the ground state, though where the hole pulls an empty level down, electrons can drift into it. HSE06 took one point of that mesh, plus r²SCAN's change from there to the whole mesh. Charges are Bader's, from critic2, and count the hole's own. They're only a rough guide to a shift, since a hole makes its atom's basin swell, and the border between two atoms of one element moves easily. So a species' gain of Bader electrons overstates what the hole draws from the slab, most of all where its atom is bonded to the surface. A bond here is a distance within about 0.4 Å of the sum of two covalent radii.", "scale": "", "known_errors": "Our lab check was on bare and ended faces of Si, Ge, diamond and SiC, small organic molecules on Si and Ge, and bare III–V faces. r²SCAN missed 31 measured shifts between two lines of one element in one sample by 0.12 eV on average, or 25% of their mean size (HSE06 by 0.12 eV and PBEsol by 0.14 eV), and by 0.6 at most, and had the right sign in 24 of the 25 of 0.2 eV or more. It missed 6 distances between lines of unlike elements by 0.17 eV on average, or 0.06% (HSE06 by 0.16 eV and PBEsol by 0.24 eV), and by 0.3 at most. In a change of those from one species or surface to another it missed by 0.23 eV, or 25% of the changes' mean size. That met our own marks. It had no case like this one, with such a species on this sort of substrate, so these values' errors may be larger. A transition metal's own line in a compound is less sure: r²SCAN missed 6 measured shifts of Ti, Cr, Fe and Co between gases by 0.45 eV on average, or 18% (HSE06 by 0.30 eV). The scale of Mo is set in a metallic crystal, and carries over to other materials less well. On such scales r²SCAN's binding energies of gases were off from measurements by -0.1 to +0.1 eV for Sn, -1.2 to -0.3 eV for Ti, -1.1 to -0.3 eV for Cr, +0.3 to +0.4 eV for Fe and +0.2 to +0.9 eV for Co (at most 0.3%), and no other element was tested. A distance between such a line and another element's has that error too, and shifts between like compounds should be surer. On the molecules by which we chose the PAW files, r²SCAN's shifts differed on average from those of all-electron PySCF, whose whole core relaxes, by 0.17 eV for Mo (3%; 4 molecules; 0.04 eV in the final-state part alone), 0.03 eV for O (2%; 8 molecules; 0.05 eV in the final-state part alone), 0.09 eV for Cl (3%; 7 molecules; 0.03 eV in the final-state part alone) and 0.18 eV for Si (7%; 6 molecules; 0.11 eV in the final-state part alone). In tests on a few insulators and semiconductors, a line moved by 0.03 eV on average and 0.16 at most with the holes twice as far apart, at the same coverage (21 holes, in PBEsol); by 0.03 eV on average and 0.10 at most with a thicker slab (9 holes, in PBEsol); by 0.01 eV on average and 0.08 at most with a finer k-mesh (15 holes, in PBEsol); by 0.03 eV on average and 0.13 at most with a cutoff of 600 eV and exact projectors (9 holes, in r²SCAN). No shift of a surface species from a free molecule was checked against measurements, and such a one also has the error of the face's vacuum level. The lines are for this coverage, and include the field of the species in the other cells. In three PBEsol tests outside metals, a quarter of the coverage moved a line by 0.14 to 0.37 eV, or 14 to 27% of the species' change to the vacuum level. A line also depends on its structure: bonds 0.02 Å shorter moved one molecule's Hf 4f by 0.22 eV.", "substrate": {"about": "Its own lines are of a hole on one atom near the clean slab's middle, which is only 4 Å under its outermost atoms, moved by their initial-state shifts to the mean of that element's atoms there.", "binding_energy_eV": {"Si 2p3/2": {"r²SCAN": 103.85, "HSE06": 103.91, "PBEsol": 103.99}}, "standard_deviation_of_those_atoms'_levels_in_r²SCAN_eV": {"Si": 0.17}, "electronic_permittivity_in_the_slab's_middle_in_r²SCAN": 11.3, "change_of_the_vacuum_level_from_the_clean_face's_in_r²SCAN_eV": 0.78}, "lines": [{"line": "Mo 3d5/2", "atom": "Mo1", "which_is": "Mo in Cl4HMo, bonded to H and 4 Cl", "atoms_like_it_with_itself": 1, "bond_lengths_ang": {"H": [2.01], "Cl": [2.24, 2.26, 2.26, 2.26]}, "height_over_the_clean_face's_outermost_heavy_atom_ang": 3.1, "rerun": "So r²SCAN and HSE06 were run again from r²SCAN's own ground state, which stops sooner, with less of that transfer, and those are the values here. Where a transfer is real, the first value may be the better one. PBEsol's correction for the images takes the new dipole too. At first r²SCAN gave 235.10 eV.", "doubt": "Its energy was slow to settle, probably as electrons drifted into a level that the hole pulls down. So every functional's value may include some or all of that transfer, and a measured line may be split, or lie higher. The atom has a moment, so its measured line is split by the hole's spin, and this is only about the mean of those parts.", "binding_energy_eV": {"r²SCAN": 235.39, "HSE06": 235.91, "PBEsol": 234.91}, "shifts": [{"from": "free MoOCl4's Mo bonded to O and 4 Cl", "eV": {"r²SCAN": -4.69, "HSE06": -4.88, "PBEsol": -4.62}, "initial-state_part_in_r²SCAN_eV": -3.05, "final-state_part_in_r²SCAN_eV": -1.64}], "in_r²SCAN": {"bader_charge_without_and_with_the_hole_e": [1.78, 1.53], "species'_gain_of_bader_electrons_with_the_hole": 0.37, "moment_without_and_with_the_hole_muB": [1.59, 1.47], "correction_for_the_hole's_images_already_included_eV": 2.94}}, {"line": "O 1s", "atom": "O2", "which_is": "O, bonded to 2 Si of the surface", "atoms_like_it_with_itself": 1, "bond_lengths_ang": {"surface Si": [1.64, 1.66]}, "height_over_the_clean_face's_outermost_heavy_atom_ang": 0.6, "binding_energy_eV": {"r²SCAN": 536.06, "HSE06": 535.98, "PBEsol": 536.07}, "shifts": [{"from": "free MoOCl4's O bonded to Mo", "eV": {"r²SCAN": -3.06, "HSE06": -3.25, "PBEsol": -3.05}, "initial-state_part_in_r²SCAN_eV": -2.39, "final-state_part_in_r²SCAN_eV": -0.67}], "in_r²SCAN": {"bader_charge_without_and_with_the_hole_e": [-1.63, -0.95], "species'_gain_of_bader_electrons_with_the_hole": 0.23, "correction_for_the_hole's_images_already_included_eV": 2.61}}, {"line": "Cl 2p3/2", "atom": "Cl3", "which_is": "Cl in Cl4HMo, bonded to Mo", "atoms_like_it_with_itself": 1, "bond_lengths_ang": {"Mo": [2.26]}, "height_over_the_clean_face's_outermost_heavy_atom_ang": 5.1, "doubt": "Its energy was slow to settle, probably as electrons drifted into a level that the hole pulls down. So every functional's value may include some or all of that transfer, and a measured line may be split, or lie higher. ", "binding_energy_eV": {"r²SCAN": 203.27, "HSE06": 203.3, "PBEsol": 203.26}, "shifts": [{"from": "free MoOCl4's Cl bonded to Mo", "eV": {"r²SCAN": -2.52, "HSE06": -2.54, "PBEsol": -2.55}, "initial-state_part_in_r²SCAN_eV": -1.2, "final-state_part_in_r²SCAN_eV": -1.32}], "in_r²SCAN": {"bader_charge_without_and_with_the_hole_e": [-0.47, 0.1], "species'_gain_of_bader_electrons_with_the_hole": 0.22, "correction_for_the_hole's_images_already_included_eV": 3.25}}, {"line": "Cl 2p3/2", "atom": "Cl4", "which_is": "Cl in Cl4HMo, bonded to Mo", "atoms_like_it_with_itself": 3, "bond_lengths_ang": {"Mo": [2.26]}, "height_over_the_clean_face's_outermost_heavy_atom_ang": 2.3, "binding_energy_eV": {"r²SCAN": 203.77, "HSE06": 203.79, "PBEsol": 203.74}, "shifts": [{"from": "free MoOCl4's Cl bonded to Mo", "eV": {"r²SCAN": -2.02, "HSE06": -2.05, "PBEsol": -2.07}, "initial-state_part_in_r²SCAN_eV": -0.68, "final-state_part_in_r²SCAN_eV": -1.34}], "in_r²SCAN": {"bader_charge_without_and_with_the_hole_e": [-0.49, 0.07], "species'_gain_of_bader_electrons_with_the_hole": 0.16, "correction_for_the_hole's_images_already_included_eV": 3.02}}, {"line": "Si 2p3/2", "atom": "Si5", "which_is": "surface Si bonded to H and 2 Si, and to O of the species", "atoms_like_it_with_itself": 1, "bond_lengths_ang": {"H": [1.49], "Si": [2.35, 2.35], "species O": [1.66]}, "height_over_the_clean_face's_outermost_heavy_atom_ang": 0.1, "binding_energy_eV": {"r²SCAN": 105.03, "HSE06": 105.07, "PBEsol": 105.01}, "shifts": [{"from": "the substrate's own line", "eV": {"r²SCAN": 1.18, "HSE06": 1.15, "PBEsol": 1.02}, "initial-state_part_in_r²SCAN_eV": 0.52, "final-state_part_in_r²SCAN_eV": 0.66}], "in_r²SCAN": {"bader_charge_without_and_with_the_hole_e": [1.43, 0.46], "correction_for_the_hole's_images_already_included_eV": 2.54}}, {"line": "Si 2p3/2", "atom": "Si6", "which_is": "surface Si bonded to H and 2 Si, and to O of the species", "atoms_like_it_with_itself": 1, "bond_lengths_ang": {"H": [1.52], "Si": [2.34, 2.34], "species O": [1.64]}, "height_over_the_clean_face's_outermost_heavy_atom_ang": 0.0, "binding_energy_eV": {"r²SCAN": 105.28, "HSE06": 105.36, "PBEsol": 105.23}, "shifts": [{"from": "the substrate's own line", "eV": {"r²SCAN": 1.43, "HSE06": 1.44, "PBEsol": 1.24}, "initial-state_part_in_r²SCAN_eV": 0.9, "final-state_part_in_r²SCAN_eV": 0.53}], "in_r²SCAN": {"bader_charge_without_and_with_the_hole_e": [1.35, 0.47], "correction_for_the_hole's_images_already_included_eV": 2.62}}], "agreement_of_the_functionals": {"shifts_whose_sign_they_agree_on": 6, "shifts_whose_sign_they_disagree_on": 0, "their_mean_span": "0.15 eV, or 6% of the shifts' mean size"}, "clean_face's_top_atoms'_binding_energies_in_r²SCAN_eV": ["Si bonded to H and 3 Si, 0.0 Å deep: 104.12", "Si bonded to 4 Si, 1.2 Å deep: 103.87"], "structure": {"about": "In Å, with z along the outward normal. The atoms with lines are numbered, and the rest of the species and the slab's nearest atoms follow.", "cell_ang": [[10.872, 0.0, 0.0], [0.0, 10.872, 0.0], [0.0, 0.0, 25.0]], "atoms": ["Mo1 0.00 0.00 0.00", "O2 -2.24 2.21 -2.49", "Cl3 0.74 -0.69 2.02", "Cl4 -0.82 -1.96 -0.77", "Si5 -3.35 3.32 -3.04", "Si6 -1.17 1.14 -3.10", "H -0.54 0.50 -1.88", "Cl 1.95 0.79 -0.83", "Cl -1.51 1.54 0.62", "H -3.98 3.94 -1.84", "Si -2.29 -0.51 -4.33", "Si 0.48 2.26 -4.32", "Si -2.16 4.87 -4.34", "Si -4.90 2.13 -4.34", "H 4.75 0.70 -1.70", "H -0.74 -4.77 -1.70", "H 2.06 -2.09 -1.70", "H 1.74 3.72 -1.70", "H -3.75 -1.77 -1.70"]}, "run_times": ["the ground state of a slab in VASP, in PBEsol and then r²SCAN, with its answer to a field (86 atoms): 1,005 s on 16 vCPUs (AMD EPYC).", "the ground state of a slab in VASP, in PBEsol and then r²SCAN and then HSE06 (86 atoms): 1,208 s on 16 vCPUs (AMD EPYC).", "a core hole of a slab in VASP, in PBEsol and then r²SCAN, 6 runs (86 atoms): 401 to 763 s each on 16 vCPUs (AMD EPYC).", "a core hole of a slab in VASP, in PBEsol and then r²SCAN and then HSE06, 6 runs (86 atoms): 894 to 2,374 s each on 16 vCPUs (AMD EPYC).", "a core hole of a slab in VASP, in r²SCAN (86 atoms): 1,365 s on 16 vCPUs (AMD EPYC).", "a core hole of a slab in VASP, in r²SCAN and then HSE06 (86 atoms): 2,754 s on 16 vCPUs (AMD EPYC)."]}